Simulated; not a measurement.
{"formula": "TlScS2", "space_group": "P6_3/mmc", "property": "shifts of the vibrations at Γ with pressure", "method": {"name": "harmonic modes at Γ, from force constants by perturbation theory in r²SCAN, in cells with 2% less and more volume, with the shape and atoms relaxed", "program": "The DFT code, with our own scripts for the modes and their slopes", "known_error": "In our tests on 14 insulators without moments, half of 62 measured slopes, all under 10 cm⁻¹ per GPa, were met within 0.4, and nine in ten within 1.1."}, "notes": ["A Grüneisen parameter is −d ln ν/d ln V, and a slope is that times the frequency over the bulk modulus, both at zero pressure and 0 K.", "Under 50 cm⁻¹ neither a Grüneisen parameter nor a slope counts as a value, since a small error in the forces can change them much.", "In our tests, two codes' Grüneisen parameters differed by up to 0.15 for lines above 170 cm⁻¹, and mostly by up to 0.4 for those from 90 to 150, and none under 90 was compared. For a line near 90 cm⁻¹ that pressure softens fast, they were −5.9 and −4.4.", "Polar modes are taken at their transverse frequencies.", "The vibrations are calculated without spin–orbit coupling, which can shift them with such heavy atoms.", "The remaining notes are on the crystal's structure and ground state.", "With spin–orbit coupling a gap in r²SCAN is usually too narrow, so it needn't be nearer the real one than the gap without."], "caution": "The crystal's structure or ground state is in some doubt; see the notes after the results.", "values": {"highest_mode_slope_cm-1_per_GPa": 5.7, "highest_mode_gruneisen_parameter": 0.86, "least_gruneisen_parameter_of_modes_from_50_cm-1": 0.86, "modes": [{"frequency_cm-1": 33, "symmetry": "E2g", "allowed_in": "Raman", "gruneisen_parameter": null, "slope_cm-1_per_GPa": null, "kinetic_energy_and_motion": "Tl 100%"}, {"frequency_cm-1": 54, "symmetry": "E2u", "allowed_in": "neither Raman nor infrared", "gruneisen_parameter": 2.7, "slope_cm-1_per_GPa": 2.7, "kinetic_energy_and_motion": "S 53%, Sc 47%"}, {"frequency_cm-1": 58, "symmetry": "E1u", "allowed_in": "infrared", "gruneisen_parameter": 2.8, "slope_cm-1_per_GPa": 3.0, "kinetic_energy_and_motion": "S 35%, Tl 35%, Sc 30%"}, {"frequency_cm-1": 76, "symmetry": "B1g", "allowed_in": "neither Raman nor infrared", "gruneisen_parameter": 1.6, "slope_cm-1_per_GPa": 2.2, "kinetic_energy_and_motion": "Tl 99%"}, {"frequency_cm-1": 76, "symmetry": "A2u", "allowed_in": "infrared", "gruneisen_parameter": 5.7, "slope_cm-1_per_GPa": 7.8, "kinetic_energy_and_motion": "S 52%, Tl 34%"}, {"frequency_cm-1": 115, "symmetry": "B2u", "allowed_in": "neither Raman nor infrared", "gruneisen_parameter": 1.8, "slope_cm-1_per_GPa": 3.7, "kinetic_energy_and_motion": "S 56%, Sc 44%"}, {"frequency_cm-1": 209, "symmetry": "E2g", "allowed_in": "Raman", "gruneisen_parameter": 1.13, "slope_cm-1_per_GPa": 4.2, "kinetic_energy_and_motion": "S 100%"}, {"frequency_cm-1": 212, "symmetry": "E1g", "allowed_in": "Raman", "gruneisen_parameter": 1.14, "slope_cm-1_per_GPa": 4.3, "kinetic_energy_and_motion": "S 100%"}, {"frequency_cm-1": 217, "symmetry": "E1u", "allowed_in": "infrared", "gruneisen_parameter": 1.83, "slope_cm-1_per_GPa": 7.2, "kinetic_energy_and_motion": "Sc 56%, S 44%; stretches Sc–S"}, {"frequency_cm-1": 220, "symmetry": "E2u", "allowed_in": "neither Raman nor infrared", "gruneisen_parameter": 1.8, "slope_cm-1_per_GPa": 7.1, "kinetic_energy_and_motion": "Sc 53%, S 47%; stretches Sc–S"}, {"frequency_cm-1": 291, "symmetry": "A1g", "allowed_in": "Raman", "gruneisen_parameter": 0.93, "slope_cm-1_per_GPa": 4.9, "kinetic_energy_and_motion": "S 100%"}, {"frequency_cm-1": 292, "symmetry": "B1g", "allowed_in": "neither Raman nor infrared", "gruneisen_parameter": 0.96, "slope_cm-1_per_GPa": 5.0, "kinetic_energy_and_motion": "S 99%"}, {"frequency_cm-1": 312, "symmetry": "A2u", "allowed_in": "infrared", "gruneisen_parameter": 1.0, "slope_cm-1_per_GPa": 5.7, "kinetic_energy_and_motion": "Sc 72%, S 27%; stretches Sc–S"}, {"frequency_cm-1": 367, "symmetry": "B2u", "allowed_in": "neither Raman nor infrared", "gruneisen_parameter": 0.86, "slope_cm-1_per_GPa": 5.7, "kinetic_energy_and_motion": "Sc 56%, S 44%; stretches Sc–S"}], "bulk_modulus_GPa": 56, "percent_change_of_axes_for_1_percent_of_volume": {"a": 0.35, "c": 0.3}}, "structure": {"cell": {"a": 3.785, "c": 14.961}, "sites": [["Tl", "2c", "1/3", "2/3", 0.25], ["Sc", "2a", 0, 0, 0], ["S", "4f", "1/3", "2/3", 0.5945]], "relaxed_in": "r²SCAN", "starting_structure": "a calculated one from the Materials Project"}, "ground_state": {"method": "r²SCAN", "program": "dft", "energy_above_hull_meV_per_atom": 0, "magnetic_order": "none"}, "notes_on_the_results": {"notes": ["A separate calculation of its harmonic spectrum, by frozen waves, found no imaginary mode at its own wavevectors.", "The remaining notes are on the crystal's structure and ground state.", "Without spin–orbit coupling, a narrow gap in r²SCAN of a compound of Sb, Te, Hg or Tl can be too wide as well as too narrow."]}, "run_times": {"this_property": ["r²SCAN relaxation in a fixed cell, 5 runs (8 atoms, 300 k-points): from 9 s (1 step) to 20 s (3 steps) on 4 vCPUs (AMD EPYC), summing to 68 s.", "r²SCAN DFPT Γ-point phonons with their ground state, 3 runs (8 atoms, 98 k-points): 13 to 16 s each on 16 vCPUs (Intel Xeon), summing to 45 s.", "Together these used 17 vCPU-minutes."]}}